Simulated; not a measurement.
{"film": "amorphous In–Ga–Zn oxide (In:Ga:Zn = 4:2:3)", "defect": "an oxygen vacancy", "method": "Plane-wave PAW DFT in VASP 6.6.1, with the potentials In_d, Ga_d_GW, Zn, O and H, at 450 eV, in a periodic amorphous cell of about 72 metal atoms, made self-consistent at the one k-point (¼, ¼, ¼). Each run begins with a rough one in PBEsol, which in a charged cell gives a BRMIX warning, as it starts from neutral atoms. Every run is a single point at a structure that r²SCAN relaxed in our DFT code, in a cell that a learned potential had quenched. A defect's structure is a minimum from a search about one site. It needn't be the lowest there, nor its charge the stable one. The cell has one defect for about 100 O, and a uniform background cancels any charge. Its O are matched to the perfect film's by the least movement, which also names any vacant site, and a distance from the defect is from the nearest of that site and its H. The O K edge is the absorption of X-rays by one O's 1s electron, in the dipole approximation, as the mean of three polarisations. The cell is made self-consistent, without spin, with a whole 1s electron or half of one taken from that O and from the cell, in the meta-GGA r²SCAN or LAK. With that density held, the empty levels are found at four special k-points. A line's energy is its level, plus the cost in total energy of the whole hole in the same functional, plus one constant for each method, which puts crystalline ZnO's highest peak at 537.6 eV, the median of seven published spectra, which span 1.1 eV. Lines are Gaussians, 1 eV wide at half height, and there are no vibrations or excitations of a second electron. Everything is for 528 to 548 eV. The edge is where the cross-section first reaches 0.25 Mb, the mean energy is weighted by it, and a peak is a maximum that stands out by 3% of the highest. An initial-state shift is the depth of r²SCAN's 1s level with no hole, less the mean in the perfect cell. For that, the levels of the half of the atoms that lie furthest from the defect are aligned with the perfect cell's. The O is the hydroxyl's, or at a vacancy the one within 4 Å whose level the vacancy changes most, up or down. It's compared with the O at the same site of the perfect film. A film's spectrum would be the mean over all its O. In, Ga and Zn count as bonded to O within 2.65, 2.35 and 2.5 Å, and to H within 2.45, 2.2 and 2.25, and H to O within 1.3.", "film's_making": "The film is modelled by 6 cubic, periodic and stoichiometric cells of 168 atoms, with no surface and no hydrogen of their own. A learned potential cooled each from a melt, at 10 K/ps from 1,900 to 700 K, at no pressure. 2 more of this film's cells were dropped for beginning to crystallise. r²SCAN relaxed the cells to zero pressure, though a cube keeps a shear stress of about 1 GPa, and aged them: it put a vacancy (neutral, and +2) or a proton at each O, or a hydride beside each metal atom, relaxed, undid that and relaxed again, and kept any form that was over 0.04 eV lower with no O–O or metal–metal bond. A wider search can still find lower ones. A sputtered or ALD film isn't made so, and its structure may differ.", "known_errors": "At three sites in r²SCAN with a whole hole, a 3×3×3 mesh in place of the four k-points changed the cross-section by 1% on average, and moved the edge and peaks by at most 0.1 eV, though a faint peak can come or go. No larger cell was tried, and no second code has repeated a spectrum.", "lab_check": "Six measured peaks of crystalline β-Ga₂O₃, In₂O₃ and Mg(OH)₂ were compared with our nearest ones. On the scale that we had fixed beforehand, from the highest peaks of ZnO and MgO, r²SCAN's with a whole hole were 1.0 eV off on average, or 30% of the peaks' spacing, which misses our bar of 15%. That matched different peaks of MgO, so after seeing the spectra we set the scale here on ZnO alone. On it the miss is 0.5 eV (15%) with a whole hole in either functional, which is no fresh test. Half a hole does as well on the oxides, but gives no separate first peak in the hydroxide. The heights weren't checked, and we found no measured spectrum of a film like these or of a defect.", "series": "O K edges: oxygen vacancies in amorphous In–Ga–Zn oxide (In:Ga:Zn = 4:2:3)", "cell": {"name": "cell 1, site 120", "atoms_with_no_defect": "In32 Ga16 Zn24 O96", "side_Å": 12.83, "film's_density_g/cm³": 6.04}, "charge": "0", "metals_about_the_vacant_site_in_the_perfect_film": "InGaZn", "atoms_within_4_Å_of_the_defect_or_described_below,_by_their_numbers_in_this_cell,_xyz_in_Å": "the vacant site: 0.00 0.00 0.00; Ga 44: -0.57 -1.41 -0.15; Zn 57: -0.72 0.67 1.30; In 26: -0.19 1.32 -1.58; O 119: 1.24 2.24 -0.43; O 89: 0.70 -2.24 -1.18; O 108: 0.04 -0.19 2.89; O 106: -0.68 -0.17 -2.89; O 135: -0.43 -2.55 1.49; O 93: 2.64 0.01 -1.51; O 82: -2.00 2.20 -0.96; In 0: 2.92 1.18 0.24; O 163: -2.83 0.31 1.49; O 123: -2.05 -2.42 -0.81; O 79: -1.18 2.49 1.85; In 13: 2.69 -1.97 -0.71; Ga 45: -3.25 1.12 -0.18; O 139: 3.31 -0.78 1.11; In 30: 2.27 -0.23 3.02; O 116: -3.68 -0.13 -1.46", "O": "atom 119", "is": "the most changed O within 4 Å", "neighbours_(and_how_many_O_each_metal_has)": "In at 2.05 Å (4 O), In at 2.07 Å (6 O), In at 2.10 Å (5 O)", "from_the_defect_Å": 2.6, "in_the_perfect_film": "In at 2.03 Å (6 O), In at 2.07 Å (5 O), In at 2.08 Å (5 O)", "moved_from_there_Å": 0.36, "initial-state_shift_in_r²SCAN_eV": 0.12, "of_which_the_change_from_the_perfect_film_eV": 0.3, "absorption_in_the_perfect_film": {"cross-section_in_Mb_at_every_0.5_eV_from_528_eV": {"r²SCAN, whole hole": "0.00 0.00 0.00 0.00 0.00 0.02 0.09 0.26 0.56 0.85 1.01 0.93 0.73 0.54 0.47 0.52 0.55 0.54 0.55 0.60 0.65 0.61 0.59 0.63 0.67 0.67 0.63 0.57 0.50 0.42 0.41 0.40 0.39 0.40 0.39 0.37 0.36 0.37 0.38 0.36 0.36", "r²SCAN, half a hole": "0.00 0.00 0.00 0.01 0.02 0.07 0.16 0.33 0.54 0.80 1.02 1.04 0.84 0.63 0.59 0.60 0.61 0.62 0.64 0.69 0.69 0.67 0.70 0.77 0.83 0.82 0.77 0.70 0.58 0.52 0.51 0.49 0.49 0.48 0.46 0.43 0.42 0.43 0.42 0.41 0.42", "LAK, whole hole": "0.00 0.00 0.00 0.00 0.01 0.03 0.10 0.30 0.60 0.86 0.98 0.87 0.70 0.53 0.46 0.51 0.52 0.51 0.52 0.58 0.63 0.58 0.57 0.61 0.65 0.65 0.61 0.56 0.48 0.41 0.39 0.39 0.38 0.39 0.39 0.37 0.36 0.36 0.37 0.36 0.36"}, "peaks_in_eV_(and_Mb)": {"r²SCAN, whole hole": "533.1 (1.02), 538.0 (0.65), 540.2 (0.68)", "r²SCAN, half a hole": "533.3 (1.06), 540.2 (0.83)", "LAK, whole hole": "533.0 (0.98), 537.9 (0.63), 540.2 (0.66)"}, "edge_eV": {"r²SCAN, whole hole": 531.48, "r²SCAN, half a hole": 531.29, "LAK, whole hole": 531.41}, "mean_energy_eV": {"r²SCAN, whole hole": 538.67, "r²SCAN, half a hole": 538.79, "LAK, whole hole": 538.63}}, "absorption_with_the_defect": {"cross-section_in_Mb_at_every_0.5_eV_from_528_eV": {"r²SCAN, whole hole": "0.00 0.00 0.00 0.00 0.01 0.05 0.17 0.42 0.79 1.02 0.92 0.75 0.64 0.50 0.46 0.52 0.56 0.54 0.53 0.61 0.68 0.62 0.57 0.57 0.57 0.57 0.57 0.56 0.53 0.47 0.42 0.37 0.34 0.32 0.32 0.33 0.36 0.38 0.41 0.40 0.36", "r²SCAN, half a hole": "0.00 0.00 0.00 0.01 0.05 0.12 0.26 0.53 0.85 1.00 1.00 0.92 0.75 0.60 0.60 0.62 0.60 0.56 0.62 0.74 0.78 0.74 0.71 0.71 0.71 0.69 0.68 0.66 0.63 0.58 0.50 0.45 0.41 0.38 0.38 0.40 0.42 0.45 0.46 0.42 0.36", "LAK, whole hole": "0.00 0.00 0.00 0.00 0.01 0.07 0.19 0.45 0.81 1.00 0.86 0.71 0.62 0.50 0.46 0.52 0.54 0.50 0.49 0.59 0.67 0.61 0.55 0.55 0.56 0.56 0.56 0.54 0.51 0.45 0.41 0.36 0.33 0.32 0.31 0.33 0.36 0.38 0.40 0.40 0.35"}, "peaks_in_eV_(and_Mb)": {"r²SCAN, whole hole": "532.6 (1.02), 536.0 (0.56), 538.0 (0.68), 547.2 (0.41)", "r²SCAN, half a hole": "532.7 (1.01), 535.5 (0.62), 537.8 (0.78), 546.9 (0.46)", "LAK, whole hole": "532.5 (1.00), 535.8 (0.54), 538.0 (0.67), 547.3 (0.40)"}, "edge_eV": {"r²SCAN, whole hole": 531.19, "r²SCAN, half a hole": 530.98, "LAK, whole hole": 531.14}, "mean_energy_eV": {"r²SCAN, whole hole": 538.46, "r²SCAN, half a hole": 538.47, "LAK, whole hole": 538.44}}, "change_from_the_perfect_film_eV": {"edge": {"r²SCAN, whole hole": -0.29, "r²SCAN, half a hole": -0.32, "LAK, whole hole": -0.26}, "mean energy": {"r²SCAN, whole hole": -0.21, "r²SCAN, half a hole": -0.32, "LAK, whole hole": -0.19}}, "run_times": ["r²SCAN ground state, with core levels and field gradients, in VASP, 2 runs (167 to 168 atoms): 425 to 785 s each on 16 vCPUs (Intel Xeon).", "r²SCAN single point with a core hole, and its absorption at that density, in VASP, 2 runs (167 to 168 atoms): 1,849 to 2,265 s each on 16 vCPUs (Intel Xeon).", "r²SCAN single point with half a core hole, and its absorption at that density, in VASP, 2 runs (167 to 168 atoms): 2,221 to 2,838 s each on 16 vCPUs (AMD EPYC).", "LAK single point with a core hole, and its absorption at that density, in VASP, 2 runs (167 to 168 atoms): 1,891 to 2,914 s each on 16 vCPUs (AMD EPYC, Intel Xeon).", "LAK ground state, with core levels and field gradients, in VASP, 2 runs (167 to 168 atoms): 596 to 699 s each on 16 vCPUs (Intel Xeon)."]}